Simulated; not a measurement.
{"formula": "ZrCo5P2", "space_group": "Immm", "property": "magnetic ground state among collinear orders", "method": {"name": "r²SCAN", "program": "dft", "known_error": "On metals of V to Ni other than oxides and halides in our tests, it told rightly whether a magnet has a net moment or is an antiferromagnet in 82 of 96, made strong magnets' net moments 14% too large on average, and gave moments to 13 of 22 that have no magnetic order. Its competing phases and elements may have used any of our builds. Put on one zero, their energies agreed within 0.13 meV per atom in nine of ten, but about one magnetic run in fifty ended in another state."}, "notes": ["The moments are spins alone, and a site's is that within a sphere whose radius is about 0.4 of its atom's shortest bond.", "A label such as Co1 counts that element's sites, in the structure's order.", "r²SCAN puts the magnetic metals Cr, Fe and Co too low in energy beside many of their compounds, so one that has been made can seem unstable, most of all where that element is among its competing phases.", "Plain r²SCAN's moments in the antiferromagnetic metals that we tested were about right where the measured ones are large, but 1 to 2 μB too high where those are about 2 μB or less. Plain r²SCAN also gives moments, small or large, to many metals that have no magnetic order."], "caution": "Some of these results are doubtful; see the notes after them.", "values": {"magnetic_order": "antiferromagnetic", "kind_of_order_is_decided_in_this_method": true, "net_moment_μB_per_formula_unit": 0.0, "site_moments_μB": {"Co1": [0.7, -0.7], "Co2": [0.3, -0.3]}, "list_of_orders": [{"order": "spins opposed in all of the Co2–Co2 pairs at 2.43 Å and half at 2.58 Å (0.3 μB on only 4/5 of the Co)", "energy_meV_per_magnetic_atom": -9.2}, {"order": "the ground state's order (spins opposed in none of the Co2–Co2 pairs at 2.43 Å and all at 2.58 Å)", "energy_meV_per_magnetic_atom": -8.9}, {"order": "parallel spins (0.1 μB on Co)", "energy_meV_per_magnetic_atom": 0}, {"order": "no moments", "energy_meV_per_magnetic_atom": 3.1}]}, "structure": {"cell": {"a": 3.488, "b": 6.292, "c": 8.56}, "sites": [["Zr", "2a", 0, 0, 0], ["Co", "2d", 0.5, 0, 0.5], ["Co", "8l", 0, 0.1933, 0.3533], ["P", "4j", 0.5, 0, 0.2508]], "relaxed_in": "r²SCAN", "starting_structure": "a calculated one from the Alexandria database"}, "ground_state": {"method": "r²SCAN", "program": "dft", "energy_above_hull_meV_per_atom": 146}, "notes_on_the_results": {"notes": ["By their coarse meshes of k-points, the list's energies can be several meV off.", "Spins are parallel out to 3.49 Å, and opposed in all of the Co1–Co1 pairs at 5.59 Å and in none at 6.29 Å. That leaves out the Co atoms with smaller moments. The spins form alternating (001) layers, 4.3 Å apart.", "This is the lowest state found from 15 collinear starts. The list's distances and energies, per magnetic atom, are from rougher runs with fewer k-points, on the structure relaxed from parallel spins. With the two compared states relaxed and with the full k-points, this state lies 12.3 meV per magnetic atom below parallel spins. The order that is lowest in the list has no final run to set against this one, so the pattern of the opposed spins is in doubt. The atoms that count as magnetic here are 1/5 of the Co."]}}